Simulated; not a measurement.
{"formula": "Au5Al", "space_group": "Cmmm", "property": "electric field gradients and quadrupole couplings", "method": {"name": "r²SCAN", "program": "dft", "known_error": "These runs use's own PAW data, which differ from the ground state's."}, "notes": ["The gradients are for atoms at rest. Vzz is the tensor's principal value of largest size. A coupling is the size of eQVzz/h, for the isotope's tabulated quadrupole moment Q (Stone, IAEA, INDC(NDS)-0833, 2021). A site's number counts its element's sites in the structure's order.", "Spin–orbit coupling is left out, which can move the gradients at and beside Au. In our tests it moved some heavy elements' by next to nothing, and Bi's in Bi₂Se₃ by over half."], "caution": "Some of these results are doubtful; see the notes after them.", "values": {"sites": {"Au1": {"Vzz_1e21_V_per_m2": -10.9, "asymmetry": 0.49, "Vzz_axis": "along b", "isotope": "197Au", "quadrupole_coupling_size_MHz": 145, "highest_NQR_line_MHz": 75.1}, "Au2": {"Vzz_1e21_V_per_m2": -5.08, "asymmetry": 0.09, "Vzz_axis": "along a", "isotope": "197Au", "quadrupole_coupling_size_MHz": 67.2, "highest_NQR_line_MHz": 33.7}, "Au3": {"Vzz_1e21_V_per_m2": -8.93, "asymmetry": 0.1, "Vzz_axis": "along c", "isotope": "197Au", "quadrupole_coupling_size_MHz": 118, "highest_NQR_line_MHz": 59.2}, "Al": {"Vzz_1e21_V_per_m2": 0.49, "asymmetry": 0.34, "isotope": "27Al", "quadrupole_coupling_size_MHz": 1.73, "highest_NQR_line_MHz": 0.509}}}, "structure": {"cell": {"a": 3.983, "b": 12.384, "c": 4.139}, "sites": [["Au", "2a", 0, 0, 0], ["Au", "4i", 0, 0.3346, 0], ["Au", "4j", 0, 0.1569, 0.5], ["Al", "2c", 0.5, 0, 0.5]], "relaxed_in": "r²SCAN", "starting_structure": "a calculated one from the Alexandria database"}, "ground_state": {"method": "r²SCAN", "program": "dft", "energy_above_hull_meV_per_atom": 43, "magnetic_order": "none"}, "notes_on_the_results": {"notes": ["At Au2, a coarser mesh of k-points changes the gradient by 7%.", "By Löwdin's projections in the DFT code, Au1's d orbitals hold 9.69 electrons, and dxy + dx²−y² − (dxz + dyz)/2 − dz² is −0.04, with z along the axis of Vzz; Au2's d orbitals hold 9.73 electrons, and dxy + dx²−y² − (dxz + dyz)/2 − dz² is −0.01, with z along the axis of Vzz; Au3's d orbitals hold 9.72 electrons, and dxy + dx²−y² − (dxz + dyz)/2 − dz² is −0.02, with z along the axis of Vzz. These counts move charge from anions to cations, so they compare only between sites with like neighbours, and to about 0.03 electron. A positive imbalance makes Vzz more positive, but uneven p orbitals, which aren't counted, often outweigh it.", "The gradient at Au1, Au2 and Au3 is less sure than the known error says. Those of linear gold(I) were 11 to 38% too small, and those of square-planar gold(III) up to 1.9 mm/s off, most of all where the measured one is near zero.", "At Al, a coarser mesh of k-points may change the gradient by up to a quarter, or by 0.04 × 10²¹ V/m² where it is small.", "The remaining notes are on the crystal's structure and ground state.", "Another structure of this formula, one from Alexandria in space group C2/m, lies 8 meV per atom below the crystal."]}, "run_times": {"this_property": ["r²SCAN single point with electric field gradients (6 atoms, 3,900 k-points): 68 s on 4 vCPUs (Intel Xeon).", "r²SCAN single point with electric field gradients on a coarser k-mesh as a check (6 atoms, 1,920 k-points): 14 s on 4 vCPUs (AMD EPYC).", "r²SCAN single point (6 atoms, 864 k-points): 28 s on 4 vCPUs (Intel Xeon).", "Together these used 7.3 vCPU-minutes."]}}